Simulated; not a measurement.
{"series": "Loss of an alkene from OtBu in MCp2(OtBu)2, in the gas", "what_changes": "the central atom, M", "about": "These values are gathered from the members' own records, and the series may have further members that aren't given here. A pair of members is compared in the methods that have both. The methods disagree on it if two put it in opposite orders, each by more than any stated margin, and it's otherwise too close to tell if one is within that margin. Signs are counted likewise. A percentage is null where the mean size is within the margin. Agreement between methods doesn't show that they're right.", "quantities": [{"quantity": "the reaction's enthalpy at 298 K, in kJ/mol", "methods_and_checks": ["Single points, in Gaussian bases, on PBE0-D3(BJ) structures, with shared vibrational and spin–orbit terms. CCSD(T) is in a triple-zeta basis, with MP2's correction to quadruple zeta. A member may never have been made. The check that follows covers only the members that are marked as within it. On 16 measured enthalpies of reductive elimination (of H2, CH4, SiH4 or a halogen, mostly from groups 13 and 14), ωB97M-V is off by a mean of 11 kJ/mol (3.7%), and passes the marks that were set beforehand."], "members": [{"member": "TiCp2(OtBu)2", "ωB97M-V": 60.4, "PBE0-D3(BJ)": 65.8, "r²SCAN-D4": 60.6, "ωB97M(2)": 63.5}, {"member": "ZrCp2(OtBu)2", "ωB97M-V": 74.1, "PBE0-D3(BJ)": 78.3, "r²SCAN-D4": 72.0, "ωB97M(2)": 76.6}, {"member": "HfCp2(OtBu)2", "ωB97M-V": 71.2, "PBE0-D3(BJ)": 75.0, "r²SCAN-D4": 68.7, "ωB97M(2)": 73.8}], "agreement": {"margin": 4.0, "all methods": {"on_each_member's_sign": {"agree": 3, "disagree": 0}, "on_each_pair's_order": {"agree": 2, "disagree": 0, "too_close_to_tell": 1}}, "PBE0-D3(BJ) against ωB97M-V": {"on_each_member's_sign": {"agree": 3, "disagree": 0}, "on_each_pair's_order": {"agree": 2, "disagree": 0, "too_close_to_tell": 1}, "mean_difference": 4.47, "mean_absolute_difference_as_percent_of_the_mean_size": 6.5, "mean_absolute_difference_in_changes_between_members_as_percent_of_their_mean_size": 11.7}, "r²SCAN-D4 against ωB97M-V": {"on_each_member's_sign": {"agree": 3, "disagree": 0}, "on_each_pair's_order": {"agree": 2, "disagree": 0, "too_close_to_tell": 1}, "mean_difference": -1.47, "mean_absolute_difference_as_percent_of_the_mean_size": 2.3, "mean_absolute_difference_in_changes_between_members_as_percent_of_their_mean_size": 19.7}, "ωB97M(2) against ωB97M-V": {"on_each_member's_sign": {"agree": 3, "disagree": 0}, "on_each_pair's_order": {"agree": 2, "disagree": 0, "too_close_to_tell": 1}, "mean_difference": 2.73, "mean_absolute_difference_as_percent_of_the_mean_size": 4.0, "mean_absolute_difference_in_changes_between_members_as_percent_of_their_mean_size": 4.4}}}, {"quantity": "the saddle point's enthalpy over the separate reactants at 298 K, in kJ/mol", "methods_and_checks": ["Single points, in Gaussian bases, on PBE0-D3(BJ) structures, with shared vibrational and spin–orbit terms. CCSD(T) is in a triple-zeta basis, with MP2's correction to quadruple zeta. A member may never have been made. The check that follows covers only the members that are marked as within it. A check on 9 measured activation energies (of β-hydride elimination from alkyls of B, Al and Ga, and of the decay of SiH4, Si2H6 and GeH4) missed its marks, as only 5 gave a saddle in PBE0. With ωB97M-V added for such saddles, 9 of the same cases give one, and ωB97M-V is off by a mean of 10 kJ/mol (6.3%), and most on Si2H6, whose saddle lies under its products. Its changes between like molecules are 83% off, and too few are clear for a verdict."], "members": [{"member": "TiCp2(OtBu)2", "ωB97M-V": 233.7, "PBE0-D3(BJ)": 228.9, "r²SCAN-D4": 209.4, "ωB97M(2)": 230.4}, {"member": "ZrCp2(OtBu)2", "ωB97M-V": 252.0, "PBE0-D3(BJ)": 245.4, "r²SCAN-D4": 225.7, "ωB97M(2)": 250.3}, {"member": "HfCp2(OtBu)2", "ωB97M-V": 253.4, "PBE0-D3(BJ)": 245.3, "r²SCAN-D4": 225.7, "ωB97M(2)": 250.2}], "agreement": {"margin": 4.0, "all methods": {"on_each_member's_sign": {"agree": 3, "disagree": 0}, "on_each_pair's_order": {"agree": 2, "disagree": 0, "too_close_to_tell": 1}}, "PBE0-D3(BJ) against ωB97M-V": {"on_each_member's_sign": {"agree": 3, "disagree": 0}, "on_each_pair's_order": {"agree": 2, "disagree": 0, "too_close_to_tell": 1}, "mean_difference": -6.5, "mean_absolute_difference_as_percent_of_the_mean_size": 2.6, "mean_absolute_difference_in_changes_between_members_as_percent_of_their_mean_size": 16.8}, "r²SCAN-D4 against ωB97M-V": {"on_each_member's_sign": {"agree": 3, "disagree": 0}, "on_each_pair's_order": {"agree": 2, "disagree": 0, "too_close_to_tell": 1}, "mean_difference": -26.1, "mean_absolute_difference_as_percent_of_the_mean_size": 10.6, "mean_absolute_difference_in_changes_between_members_as_percent_of_their_mean_size": 17.3}, "ωB97M(2) against ωB97M-V": {"on_each_member's_sign": {"agree": 3, "disagree": 0}, "on_each_pair's_order": {"agree": 2, "disagree": 0, "too_close_to_tell": 1}, "mean_difference": -2.73, "mean_absolute_difference_as_percent_of_the_mean_size": 1.1, "mean_absolute_difference_in_changes_between_members_as_percent_of_their_mean_size": 8.1}}}]}